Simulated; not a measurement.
{"formula": "Na3Np3PuS8", "space_group": "R-3m", "property": "Mössbauer parameters", "of": {"nucleus": "237Np"}, "method": {"name": "r²SCAN", "program": "dft", "known_error": "In our tests its isomer shifts missed 6 measured ones by 6 mm/s on average, of a range of 92."}, "notes": ["The parameters are for atoms at rest. They are calculated with harder PAW data than usual. Velocities are for the γ ray of 59.54 keV. The coupling is eQVzz, for the ground level's tabulated quadrupole moment Q of +3886 mb (Stone, IAEA, INDC(NDS)-0833, 2021).", "The isomer shift is against NpAl₂, from the density at the nucleus by a straight line that is fitted to the measured shifts of 6 sites. So few sites, of which only one is in a metal, make the known error itself unsure. The one of Np(VI) was missed by 16 mm/s when it was left out of the fit. We haven't compared this nucleus's calculated couplings with measured ones.", "Spin–orbit coupling is left out, which can move the gradients at and beside Np and Pu. In our tests it moved some heavy elements' by next to nothing, and Bi's in Bi₂Se₃ by over half.", "The gradients are those of the magnetic state, whose order, uneven filling of the orbitals or slight distortion can give a site a gradient or an asymmetry that the structure's symmetry forbids.", "The remaining notes are on the crystal's structure and ground state.", "A partly filled 5f shell has several states in r²SCAN, and a calculation can end in one that is up to 0.1 eV per atom above the lowest, with another gap and another ranking of the magnetic orders.", "The ground state's moments on neptunium and plutonium are the spins alone, without the orbital moments that spin–orbit coupling brings. The real moments on neptunium and plutonium, and their order, may be quite different, or they may vanish.", "r²SCAN puts the filled 5f levels of neptunium and plutonium too high and the empty ones too low, which can close a gap, and then makes its magnetic order unreliable.", "r²SCAN can give a metal moments that are too large, or that the real one lacks, and can choose the wrong order."], "caution": "The crystal's structure or ground state is in some doubt; see the notes after the results.", "structure": {"cell": {"a": 8.16, "c": 19.749}, "sites": [["Na", "9d", 0.5, 0, 0.5], ["Np", "9e", 0.5, 0, 0], ["Pu", "3a", 0, 0, 0], ["S", "6c", 0, 0, 0.2558], ["S", "18h", 0.1689, 0.8311, 0.5925]], "relaxed_in": "r²SCAN", "starting_structure": "a calculated one from the Alexandria database"}, "values": {"sites": {"Np": {"isomer_shift_mm_per_s": 16, "quadrupole_coupling_mm_per_s": null}}}, "ground_state": {"method": "r²SCAN", "program": "dft", "energy_above_hull_meV_per_atom": 29, "magnetic_order": "ferromagnetic", "kind_of_order_is_decided_in_this_method": false}, "notes_on_the_results": {"notes": ["At Np the calculation gives a quadrupole coupling eQVzz of +35.54 mm/s, from Vzz = +18.2 along c and η = 0.43, with Vzz in 10²¹ V/m².", "No quadrupole coupling is given as a value, since the f shell may be partly filled, and this calculation can't be relied on for which of its orbitals are filled.", "No hyperfine field is given, since at Np it usually comes mostly from the 5f electrons' orbital moment, which needs spin–orbit coupling.", "The remaining notes are on the crystal's structure and ground state.", "The magnetic order is undecided, since the runs disagree on how the lowest states rank."]}, "run_times": {"this_property": ["r²SCAN single point with electric field gradients, with its SCF unconverged (15 atoms, 8×8×8 k-mesh, spin-polarised, 800 eV cutoff): 15 min on 16 vCPUs (Intel Xeon).", "r²SCAN single point with electric field gradients, 2 runs (15 atoms, spin-polarised, 800 eV cutoff): 11 min (8×8×8 k-mesh) and 39 min (6×6×6 k-mesh) on 16 vCPUs (Intel Xeon).", "Together these used 17 vCPU-hours."]}}